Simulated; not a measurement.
{"material": "amorphous Ge₀.₈Mg₀.₂O₁.₈ on 4H-SiC", "family": "amorphous insulators on GaN and silicon carbide", "design": {"channel": "4H-SiC", "host": "Ge", "guest": "Mg", "share": 0.2, "nitrogen": 0}, "what": "one periodic stack of amorphous Ge₀.₈Mg₀.₂O₁.₈ and 4H-SiC(0001), with two interfaces", "formula": "Mg8C120Ge32H24O84Si120", "method": "Quenched from the melt with the learned potential PET-MAD, and partly relaxed in r²SCAN with the channel's inner planes held. The barriers use this stack's line-up, HSE06 edges for the channel, and dielectric-dependent PBE0 edges for the vibrating glass. The channel is two mirrored halves, whose backs are capped with hydrogen and face each other across a gap.", "check_against_measurements": {"summary": "Barriers for holes were compared with 18 photoemission values from three groups, mostly of simple oxides on GaN. A change of insulator within one group's values was 0.63 eV off, against 1.03 eV for predicting no change, but among the metal oxides alone it was hardly better than predicting no change. Barriers for electrons failed the same check (1.6 eV off, no better than no change), and oxynitrides, the interface's own dipole and the other properties are unchecked.", "properties": {"barrier for holes": {"bar": "missed, with an error in a change of 0.63 eV, where 0.5 was allowed and predicting no change gives 1.03", "least_change_taken_as_resolved": "0.65 eV"}}, "failed": {"barrier for electrons": "an error in a change of 1.63 eV, against a bar of 0.50 and 1.60 for predicting no change"}}, "known_limit": "Against 12 measured cases on GaN and SiC, ten of this method's conduction edges were within about 0.8 eV, as often high as low. MgO's was about 3 eV too low, and that of an oxide of Al and Ti 1.5 eV too high. So a change in the barrier for electrons between insulators was no better than predicting none.", "caveats": ["By our own rule, a cell is partly crystallised if its cations' strongest Bragg peak is over half a perfect crystal's. Glassy ones have 0.15 to 0.4 of it, and some lie between.", "The hybrid's gaps of these glasses can miss those of real films by about 2 eV either way. Silica's is 9.9 eV against a measured 8.9 (Afanas'ev and Stesmans, 2000), and MgO's barriers on GaN are 2.3 eV for holes and 0.1 for electrons, against a measured 1.2 and 2.8 (Supardan and colleagues, 2019)."], "quench_ps": 14.1, "partly_crystallised": false, "strongest_bragg_peak_of_the_cations": 0.205, "barriers_ev": {"electrons": -0.33, "holes": 3.28}, "r2scan_gap_at_one_k_point_ev": 1.623, "largest_force_left_ev_angstrom": 0.097, "structure_from_learned_potential": {"lattice_angstrom": [[9.228, 5.328, 0.0], [-9.228, 5.328, 0.0], [0.0, 0.0, 46.048]], "sites_fractional": [["Si", 0.0005, 0.4984, 0.5946], ["Si", 0.1678, 0.8337, 0.5946], ["Si", 0.0041, 0.0022, 0.5956], ["Si", 0.1664, 0.3337, 0.5963], ["Si", 0.3333, 0.6652, 0.5942], ["Si", 0.3344, 0.1693, 0.5969], ["Si", 0.5012, 0.5002, 0.5938], ["Si", 0.6667, 0.8407, 0.5969], ["Si", 0.5003, 0.0008, 0.5948], ["Si", 0.6658, 0.3342, 0.5935], ["Si", 0.8359, 0.6696, 0.5947], ["Si", 0.8342, 0.1701, 0.595], ["C", 0.1667, 0.6663, 0.5814], ["C", 0.3343, 0.0014, 0.5821], ["C", 0.1673, 0.1677, 0.5818], ["C", 0.3334, 0.4994, 0.5813], ["C", 0.4999, 0.8337, 0.5814], ["C", 0.5, 0.3337, 0.5807], ["C", 0.6686, 0.6722, 0.5826], ["C", 0.8358, 0.0025, 0.5826], ["C", 0.6671, 0.1674, 0.5809], ["C", 0.8348, 0.502, 0.5814], ["C", 0.0016, 0.8354, 0.5809], ["C", 0.0002, 0.3333, 0.5814], ["Si", 0.1666, 0.6667, 0.5404], ["Si", 0.3334, 0.0005, 0.5409], ["Si", 0.1666, 0.1667, 0.541], ["Si", 0.333, 0.4994, 0.5405], ["Si", 0.5001, 0.8333, 0.5406], ["Si", 0.4993, 0.3328, 0.5403], ["Si", 0.6671, 0.6684, 0.5409], ["Si", 0.8339, 0.0004, 0.541], ["Si", 0.6666, 0.1666, 0.5403], ["Si", 0.8337, 0.5005, 0.5404], ["Si", 0.0004, 0.8341, 0.5403], ["Si", 0.9999, 0.3329, 0.5406], ["C", 0.1667, 0.5, 0.5269], ["C", 0.3333, 0.8333, 0.5269], ["C", 0.1667, 1.0, 0.5269], ["C", 0.3333, 0.3333, 0.5269], ["C", 0.5, 0.6667, 0.5269], ["C", 0.5, 0.1667, 0.5269], ["C", 0.6667, 0.5, 0.5269], ["C", 0.8333, 0.8333, 0.5269], ["C", 0.6667, 1.0, 0.5269], ["C", 0.8333, 0.3333, 0.5269], ["C", 0.0, 0.6667, 0.5269], ["C", 0.0, 0.1667, 0.5269], ["Si", 0.1667, 0.5, 0.4858], ["Si", 0.3333, 0.8333, 0.4858], ["Si", 0.1667, 1.0, 0.4858], ["Si", 0.3333, 0.3333, 0.4858], ["Si", 0.5, 0.6667, 0.4858], ["Si", 0.5, 0.1667, 0.4858], ["Si", 0.6667, 0.5, 0.4858], ["Si", 0.8333, 0.8333, 0.4858], ["Si", 0.6667, 1.0, 0.4858], ["Si", 0.8333, 0.3333, 0.4858], ["Si", 0.0, 0.6667, 0.4858], ["Si", 0.0, 0.1667, 0.4858], ["C", 0.1667, 0.6667, 0.4721], ["C", 0.3333, 0.0, 0.4721], ["C", 0.1667, 0.1667, 0.4721], ["C", 0.3333, 0.5, 0.4721], ["C", 0.5, 0.8333, 0.4721], ["C", 0.5, 0.3333, 0.4721], ["C", 0.6667, 0.6667, 0.4721], ["C", 0.8333, 0.0, 0.4721], ["C", 0.6667, 0.1667, 0.4721], ["C", 0.8333, 0.5, 0.4721], ["C", 0.0, 0.8333, 0.4721], ["C", 0.0, 0.3333, 0.4721], ["Si", 0.1667, 0.6667, 0.4311], ["Si", 0.3333, 0.0, 0.4311], ["Si", 0.1667, 0.1667, 0.4311], ["Si", 0.3333, 0.5, 0.4311], ["Si", 0.5, 0.8333, 0.4311], ["Si", 0.5, 0.3333, 0.4311], ["Si", 0.6667, 0.6667, 0.4311], ["Si", 0.8333, 0.0, 0.4311], ["Si", 0.6667, 0.1667, 0.4311], ["Si", 0.8333, 0.5, 0.4311], ["Si", 0.0, 0.8333, 0.4311], ["Si", 0.0, 0.3333, 0.4311], ["C", 1.0, 0.5, 0.4175], ["C", 0.1667, 0.8333, 0.4175], ["C", 0.0, 0.0, 0.4175], ["C", 0.1667, 0.3333, 0.4175], ["C", 0.3333, 0.6667, 0.4175], ["C", 0.3333, 0.1667, 0.4175], ["C", 0.5, 0.5, 0.4175], ["C", 0.6667, 0.8333, 0.4175], ["C", 0.5, 1.0, 0.4175], ["C", 0.6667, 0.3333, 0.4175], ["C", 0.8333, 0.6667, 0.4175], ["C", 0.8333, 0.1667, 0.4175], ["Si", 1.0, 0.5, 0.3764], ["Si", 0.1667, 0.8333, 0.3764], ["Si", 0.0, 0.0, 0.3764], ["Si", 0.1667, 0.3333, 0.3764], ["Si", 0.3333, 0.6667, 0.3764], ["Si", 0.3333, 0.1667, 0.3764], ["Si", 0.5, 0.5, 0.3764], ["Si", 0.6667, 0.8333, 0.3764], ["Si", 0.5, 1.0, 0.3764], ["Si", 0.6667, 0.3333, 0.3764], ["Si", 0.8333, 0.6667, 0.3764], ["Si", 0.8333, 0.1667, 0.3764], ["C", 0.1667, 0.6667, 0.3627], ["C", 0.3333, 0.0, 0.3627], ["C", 0.1667, 0.1667, 0.3627], ["C", 0.3333, 0.5, 0.3627], ["C", 0.5, 0.8333, 0.3627], ["C", 0.5, 0.3333, 0.3627], ["C", 0.6667, 0.6667, 0.3627], ["C", 0.8333, 0.0, 0.3627], ["C", 0.6667, 0.1667, 0.3627], ["C", 0.8333, 0.5, 0.3627], ["C", 0.0, 0.8333, 0.3627], ["C", 0.0, 0.3333, 0.3627], ["H", 0.1667, 0.6667, 0.3395], ["H", 0.3333, 0.0, 0.3395], ["H", 0.1667, 0.1667, 0.3395], ["H", 0.3333, 0.5, 0.3395], ["H", 0.5, 0.8333, 0.3395], ["H", 0.5, 0.3333, 0.3395], ["H", 0.6667, 0.6667, 0.3395], ["H", 0.8333, 0.0, 0.3395], ["H", 0.6667, 0.1667, 0.3395], ["H", 0.8333, 0.5, 0.3395], ["H", 0.0, 0.8333, 0.3395], ["H", 0.0, 0.3333, 0.3395], ["Si", 0.9955, 0.5023, 0.0026], ["Si", 0.1619, 0.8343, 0.9989], ["Si", 0.0009, 0.0037, 0.9998], ["Si", 0.1647, 0.341, 0.9993], ["Si", 0.3241, 0.6645, 0.9998], ["Si", 0.3329, 0.1781, 0.9993], ["Si", 0.5023, 0.5127, 0.9991], ["Si", 0.6682, 0.839, 0.0001], ["Si", 0.5001, 0.0084, 0.9978], ["Si", 0.6671, 0.3371, 0.9999], ["Si", 0.8375, 0.6709, 0.999], ["Si", 0.8356, 0.1714, 0.0004], ["C", 0.1637, 0.6702, 0.0146], ["C", 0.3315, 0.0057, 0.0116], ["C", 0.1652, 0.1731, 0.0131], ["C", 0.3331, 0.5034, 0.0138], ["C", 0.4961, 0.8364, 0.0116], ["C", 0.5015, 0.3421, 0.0128], ["C", 0.6704, 0.6728, 0.0133], ["C", 0.834, 0.004, 0.0136], ["C", 0.6666, 0.1696, 0.0135], ["C", 0.8301, 0.5028, 0.0143], ["C", 0.9996, 0.8372, 0.0139], ["C", 0.9993, 0.3368, 0.0147], ["Si", 0.1665, 0.6676, 0.0549], ["Si", 0.333, 0.0009, 0.0536], ["Si", 0.1665, 0.168, 0.0543], ["Si", 0.3333, 0.5003, 0.0545], ["Si", 0.499, 0.834, 0.0537], ["Si", 0.5003, 0.3352, 0.0541], ["Si", 0.6676, 0.6675, 0.0543], ["Si", 0.8335, 0.0004, 0.0546], ["Si", 0.6664, 0.1669, 0.0544], ["Si", 0.8324, 0.5005, 0.0549], ["Si", 0.9999, 0.8338, 0.0545], ["Si", 0.0, 0.3336, 0.055], ["C", 0.1667, 0.5, 0.0682], ["C", 0.3333, 0.8333, 0.0682], ["C", 0.1667, 1.0, 0.0682], ["C", 0.3333, 0.3333, 0.0682], ["C", 0.5, 0.6667, 0.0682], ["C", 0.5, 0.1667, 0.0682], ["C", 0.6667, 0.5, 0.0682], ["C", 0.8333, 0.8333, 0.0682], ["C", 0.6667, 1.0, 0.0682], ["C", 0.8333, 0.3333, 0.0682], ["C", 0.0, 0.6667, 0.0682], ["C", 0.0, 0.1667, 0.0682], ["Si", 0.1667, 0.5, 0.1094], ["Si", 0.3333, 0.8333, 0.1094], ["Si", 0.1667, 1.0, 0.1094], ["Si", 0.3333, 0.3333, 0.1094], ["Si", 0.5, 0.6667, 0.1094], ["Si", 0.5, 0.1667, 0.1094], ["Si", 0.6667, 0.5, 0.1094], ["Si", 0.8333, 0.8333, 0.1094], ["Si", 0.6667, 1.0, 0.1094], ["Si", 0.8333, 0.3333, 0.1094], ["Si", 0.0, 0.6667, 0.1094], ["Si", 0.0, 0.1667, 0.1094], ["C", 0.1667, 0.6667, 0.1231], ["C", 0.3333, 0.0, 0.1231], ["C", 0.1667, 0.1667, 0.1231], ["C", 0.3333, 0.5, 0.1231], ["C", 0.5, 0.8333, 0.1231], ["C", 0.5, 0.3333, 0.1231], ["C", 0.6667, 0.6667, 0.1231], ["C", 0.8333, 0.0, 0.1231], ["C", 0.6667, 0.1667, 0.1231], ["C", 0.8333, 0.5, 0.1231], ["C", 0.0, 0.8333, 0.1231], ["C", 0.0, 0.3333, 0.1231], ["Si", 0.1667, 0.6667, 0.164], ["Si", 0.3333, 0.0, 0.164], ["Si", 0.1667, 0.1667, 0.164], ["Si", 0.3333, 0.5, 0.164], ["Si", 0.5, 0.8333, 0.164], ["Si", 0.5, 0.3333, 0.164], ["Si", 0.6667, 0.6667, 0.164], ["Si", 0.8333, 0.0, 0.164], ["Si", 0.6667, 0.1667, 0.164], ["Si", 0.8333, 0.5, 0.164], ["Si", 0.0, 0.8333, 0.164], ["Si", 0.0, 0.3333, 0.164], ["C", 1.0, 0.5, 0.1776], ["C", 0.1667, 0.8333, 0.1776], ["C", 0.0, 0.0, 0.1776], ["C", 0.1667, 0.3333, 0.1776], ["C", 0.3333, 0.6667, 0.1776], ["C", 0.3333, 0.1667, 0.1776], ["C", 0.5, 0.5, 0.1776], ["C", 0.6667, 0.8333, 0.1776], ["C", 0.5, 1.0, 0.1776], ["C", 0.6667, 0.3333, 0.1776], ["C", 0.8333, 0.6667, 0.1776], ["C", 0.8333, 0.1667, 0.1776], ["Si", 1.0, 0.5, 0.2187], ["Si", 0.1667, 0.8333, 0.2187], ["Si", 0.0, 0.0, 0.2187], ["Si", 0.1667, 0.3333, 0.2187], ["Si", 0.3333, 0.6667, 0.2187], ["Si", 0.3333, 0.1667, 0.2187], ["Si", 0.5, 0.5, 0.2187], ["Si", 0.6667, 0.8333, 0.2187], ["Si", 0.5, 1.0, 0.2187], ["Si", 0.6667, 0.3333, 0.2187], ["Si", 0.8333, 0.6667, 0.2187], ["Si", 0.8333, 0.1667, 0.2187], ["C", 0.1667, 0.6667, 0.2324], ["C", 0.3333, 0.0, 0.2324], ["C", 0.1667, 0.1667, 0.2324], ["C", 0.3333, 0.5, 0.2324], ["C", 0.5, 0.8333, 0.2324], ["C", 0.5, 0.3333, 0.2324], ["C", 0.6667, 0.6667, 0.2324], ["C", 0.8333, 0.0, 0.2324], ["C", 0.6667, 0.1667, 0.2324], ["C", 0.8333, 0.5, 0.2324], ["C", 0.0, 0.8333, 0.2324], ["C", 0.0, 0.3333, 0.2324], ["H", 0.1667, 0.6667, 0.2556], ["H", 0.3333, 0.0, 0.2556], ["H", 0.1667, 0.1667, 0.2556], ["H", 0.3333, 0.5, 0.2556], ["H", 0.5, 0.8333, 0.2556], ["H", 0.5, 0.3333, 0.2556], ["H", 0.6667, 0.6667, 0.2556], ["H", 0.8333, 0.0, 0.2556], ["H", 0.6667, 0.1667, 0.2556], ["H", 0.8333, 0.5, 0.2556], ["H", 0.0, 0.8333, 0.2556], ["H", 0.0, 0.3333, 0.2556], ["O", 0.8229, 0.1711, 0.6312], ["O", 0.804, 0.9273, 0.8307], ["O", 0.0153, 0.8236, 0.6835], ["Ge", 0.3154, 0.6247, 0.6657], ["O", 0.3977, 0.6326, 0.8699], ["O", 0.1203, 0.637, 0.9221], ["Mg", 0.0995, 0.9793, 0.7112], ["Ge", 0.9994, 0.6971, 0.9392], ["O", 0.0472, 0.8493, 0.7455], ["Ge", 0.6661, 0.3234, 0.6652], ["Mg", 0.0915, 0.7252, 0.713], ["O", 0.8515, 0.6675, 0.9637], ["Ge", 0.594, 0.1881, 0.9399], ["Ge", 0.3654, 0.8811, 0.8085], ["O", 0.2968, 0.6394, 0.9649], ["O", 0.0237, 0.4671, 0.784], ["O", 0.3055, 0.3565, 0.8542], ["Ge", 0.0228, 0.0027, 0.9274], ["Mg", 0.679, 0.2908, 0.8191], ["Ge", 0.2343, 0.25, 0.7309], ["O", 0.3336, 0.1763, 0.6314], ["O", 0.2703, 0.9281, 0.7132], ["O", 0.3192, 0.211, 0.7585], ["Ge", 0.878, 0.1936, 0.9281], ["O", 0.957, 0.5495, 0.7306], ["Ge", 0.4456, 0.8004, 0.8876], ["O", 0.8575, 0.5585, 0.9095], ["O", 0.2973, 0.9659, 0.8308], ["O", 0.6658, 0.8699, 0.6324], ["O", 0.1452, 0.8204, 0.9639], ["O", 0.9952, 0.2861, 0.6821], ["Ge", 0.3896, 0.0004, 0.7409], ["O", 0.5348, 0.1848, 0.7375], ["Ge", 0.4688, 0.7566, 0.746], ["O", 0.0017, 0.8368, 0.9156], ["O", 0.8505, 0.6814, 0.6305], ["O", 0.0191, 0.3687, 0.9174], ["O", 0.2429, 0.1859, 0.6967], ["O", 0.4635, 0.7633, 0.9235], ["O", 0.0591, 0.987, 0.7992], ["O", 0.4867, 0.2231, 0.916], ["O", 0.511, 0.0047, 0.6303], ["O", 0.3622, 0.4938, 0.6776], ["O", 0.6696, 0.3347, 0.9644], ["O", 0.1863, 0.3887, 0.7333], ["Mg", 0.011, 0.5212, 0.887], ["Ge", 0.529, 0.5125, 0.6654], ["Ge", 0.1682, 0.3717, 0.8365], ["O", 0.7248, 0.9879, 0.6854], ["O", 0.6805, 0.7071, 0.9136], ["O", 0.1488, 0.589, 0.6811], ["Mg", 0.6715, 0.1156, 0.7162], ["O", 0.6746, 0.8431, 0.9647], ["Ge", 0.6189, 0.7993, 0.689], ["O", 0.5366, 0.9084, 0.8118], ["O", 0.5077, 0.031, 0.9622], ["O", 0.7794, 0.7886, 0.7696], ["O", 0.8567, 0.2542, 0.7378], ["O", 0.0078, 0.0087, 0.9648], ["O", 0.2768, 0.6664, 0.7486], ["O", 0.5637, 0.479, 0.7543], ["Ge", 0.7894, 0.617, 0.8313], ["Ge", 0.7511, 0.621, 0.8931], ["O", 0.1614, 0.3336, 0.6311], ["O", 0.3369, 0.2051, 0.9645], ["Ge", 0.5671, 0.6992, 0.9415], ["O", 0.8129, 0.4703, 0.8376], ["O", 0.3354, 0.8828, 0.8836], ["O", 0.5084, 0.5413, 0.9636], ["O", 0.3284, 0.958, 0.7769], ["Ge", 0.0052, 0.828, 0.6464], ["O", 0.5541, 0.3794, 0.6814], ["Mg", 0.2794, 0.1009, 0.7988], ["O", 0.1547, 0.8268, 0.6303], ["Mg", 0.0247, 0.5709, 0.8248], ["O", 0.004, 0.4917, 0.6299], ["O", 0.4862, 0.6796, 0.7783], ["O", 0.2354, 0.6961, 0.8071], ["Mg", 0.2115, 0.2174, 0.6549], ["O", 0.9884, 0.5006, 0.9672], ["O", 0.0134, 0.9911, 0.6324], ["Ge", 0.8918, 0.425, 0.7565], ["O", 0.0691, 0.6953, 0.8592], ["O", 0.8279, 0.7286, 0.8613], ["O", 0.4483, 0.7846, 0.682], ["O", 0.5912, 0.4889, 0.874], ["O", 0.668, 0.341, 0.6285], ["Ge", 0.9931, 0.0119, 0.8345], ["O", 0.7167, 0.1817, 0.9154], ["Ge", 0.4256, 0.4859, 0.8787], ["Ge", 0.3499, 0.2566, 0.9282], ["O", 0.6114, 0.9269, 0.8724], ["O", 0.9002, 0.0542, 0.9135], ["O", 0.8411, 0.1734, 0.9653], ["O", 0.5875, 0.7314, 0.7247], ["O", 0.5077, 0.501, 0.6288], ["O", 0.1023, 0.9859, 0.8601], ["O", 0.0444, 0.1912, 0.8294], ["O", 0.7325, 0.3687, 0.7758], ["Ge", 0.957, 0.828, 0.7772], ["O", 0.3309, 0.6632, 0.6295], ["O", 0.1873, 0.1328, 0.9125], ["O", 0.8407, 0.4393, 0.6788], ["O", 0.6346, 0.1532, 0.6763], ["O", 0.154, 0.3559, 0.9638], ["O", 0.627, 0.5713, 0.8133], ["Ge", 0.9916, 0.4365, 0.6654], ["O", 0.4894, 0.24, 0.8007], ["O", 0.0817, 0.4568, 0.8505], ["O", 0.0297, 0.1166, 0.7305], ["O", 0.2504, 0.4389, 0.8008], ["O", 0.749, 0.1728, 0.8328], ["O", 0.9325, 0.694, 0.8033], ["Ge", 0.5395, 0.3098, 0.7656], ["Ge", 0.2188, 0.5606, 0.7816], ["Ge", 0.1322, 0.503, 0.9465], ["O", 0.6724, 0.6852, 0.6741], ["Ge", 0.6836, 0.995, 0.8383], ["O", 0.3755, 0.425, 0.9149], ["Ge", 0.6681, 0.0319, 0.6492], ["Ge", 0.6207, 0.6283, 0.7783], ["O", 0.5228, 0.9404, 0.7394], ["Ge", 0.188, 0.8755, 0.8633], ["Ge", 0.0074, 0.2647, 0.7195]]}, "structure_after_r2scan": {"lattice_angstrom": [[9.228, 5.328, 0.0], [-9.228, 5.328, 0.0], [0.0, 0.0, 46.048]], "sites_fractional": [["Si", 0.9994, 0.497, 0.594], ["Si", 0.1682, 0.831, 0.5946], ["Si", 0.002, 0.996, 0.5962], ["Si", 0.162, 0.3313, 0.5959], ["Si", 0.3336, 0.6619, 0.5945], ["Si", 0.3332, 0.1701, 0.598], ["Si", 0.5028, 0.4975, 0.5935], ["Si", 0.6661, 0.8354, 0.5961], ["Si", 0.5002, 0.9971, 0.595], ["Si", 0.6667, 0.331, 0.594], ["Si", 0.8344, 0.6651, 0.5939], ["Si", 0.8332, 0.1659, 0.5946], ["C", 0.1678, 0.6645, 0.5814], ["C", 0.3344, 0.0013, 0.5831], ["C", 0.1646, 0.1655, 0.5828], ["C", 0.3322, 0.4949, 0.5818], ["C", 0.4989, 0.8303, 0.5814], ["C", 0.5004, 0.3307, 0.5812], ["C", 0.668, 0.669, 0.5819], ["C", 0.8355, 0.9993, 0.5827], ["C", 0.667, 0.1643, 0.5812], ["C", 0.8331, 0.4984, 0.581], ["C", 0.0014, 0.8323, 0.5809], ["C", 0.9983, 0.3305, 0.581], ["Si", 0.167, 0.6665, 0.5404], ["Si", 0.3337, 0.0007, 0.5412], ["Si", 0.1661, 0.1664, 0.5412], ["Si", 0.3326, 0.4985, 0.5405], ["Si", 0.4997, 0.8326, 0.5405], ["Si", 0.4995, 0.3322, 0.5405], ["Si", 0.667, 0.6678, 0.5406], ["Si", 0.8341, 0.9999, 0.5409], ["Si", 0.6667, 0.1662, 0.5403], ["Si", 0.8332, 0.4997, 0.5402], ["Si", 0.0004, 0.8336, 0.5403], ["Si", 0.9995, 0.3322, 0.5402], ["C", 0.1667, 0.5, 0.5269], ["C", 0.3333, 0.8333, 0.5269], ["C", 0.1667, 1.0, 0.5269], ["C", 0.3333, 0.3333, 0.5269], ["C", 0.5, 0.6667, 0.5269], ["C", 0.5, 0.1667, 0.5269], ["C", 0.6667, 0.5, 0.5269], ["C", 0.8333, 0.8333, 0.5269], ["C", 0.6667, 1.0, 0.5269], ["C", 0.8333, 0.3333, 0.5269], ["C", 0.0, 0.6667, 0.5269], ["C", 0.0, 0.1667, 0.5269], ["Si", 0.1667, 0.5, 0.4858], ["Si", 0.3333, 0.8333, 0.4858], ["Si", 0.1667, 1.0, 0.4858], ["Si", 0.3333, 0.3333, 0.4858], ["Si", 0.5, 0.6667, 0.4858], ["Si", 0.5, 0.1667, 0.4858], ["Si", 0.6667, 0.5, 0.4858], ["Si", 0.8333, 0.8333, 0.4858], ["Si", 0.6667, 1.0, 0.4858], ["Si", 0.8333, 0.3333, 0.4858], ["Si", 0.0, 0.6667, 0.4858], ["Si", 0.0, 0.1667, 0.4858], ["C", 0.1667, 0.6667, 0.4721], ["C", 0.3333, 0.0, 0.4721], ["C", 0.1667, 0.1667, 0.4721], ["C", 0.3333, 0.5, 0.4721], ["C", 0.5, 0.8333, 0.4721], ["C", 0.5, 0.3333, 0.4721], ["C", 0.6667, 0.6667, 0.4721], ["C", 0.8333, 0.0, 0.4721], ["C", 0.6667, 0.1667, 0.4721], ["C", 0.8333, 0.5, 0.4721], ["C", 0.0, 0.8333, 0.4721], ["C", 0.0, 0.3333, 0.4721], ["Si", 0.1667, 0.6667, 0.4311], ["Si", 0.3333, 0.0, 0.4311], ["Si", 0.1667, 0.1667, 0.4311], ["Si", 0.3333, 0.5, 0.4311], ["Si", 0.5, 0.8333, 0.4311], ["Si", 0.5, 0.3333, 0.4311], ["Si", 0.6667, 0.6667, 0.4311], ["Si", 0.8333, 0.0, 0.4311], ["Si", 0.6667, 0.1667, 0.4311], ["Si", 0.8333, 0.5, 0.4311], ["Si", 0.0, 0.8333, 0.4311], ["Si", 0.0, 0.3333, 0.4311], ["C", 1.0, 0.5, 0.4175], ["C", 0.1667, 0.8333, 0.4175], ["C", 0.0, 0.0, 0.4175], ["C", 0.1667, 0.3333, 0.4175], ["C", 0.3333, 0.6667, 0.4175], ["C", 0.3333, 0.1667, 0.4175], ["C", 0.5, 0.5, 0.4175], ["C", 0.6667, 0.8333, 0.4175], ["C", 0.5, 1.0, 0.4175], ["C", 0.6667, 0.3333, 0.4175], ["C", 0.8333, 0.6667, 0.4175], ["C", 0.8333, 0.1667, 0.4175], ["Si", 1.0, 0.5, 0.3764], ["Si", 0.1667, 0.8333, 0.3764], ["Si", 0.0, 0.0, 0.3764], ["Si", 0.1667, 0.3333, 0.3764], ["Si", 0.3333, 0.6667, 0.3764], ["Si", 0.3333, 0.1667, 0.3764], ["Si", 0.5, 0.5, 0.3764], ["Si", 0.6667, 0.8333, 0.3764], ["Si", 0.5, 1.0, 0.3764], ["Si", 0.6667, 0.3333, 0.3764], ["Si", 0.8333, 0.6667, 0.3764], ["Si", 0.8333, 0.1667, 0.3764], ["C", 0.1667, 0.6667, 0.3627], ["C", 0.3333, 0.0, 0.3627], ["C", 0.1667, 0.1667, 0.3627], ["C", 0.3333, 0.5, 0.3627], ["C", 0.5, 0.8333, 0.3627], ["C", 0.5, 0.3333, 0.3627], ["C", 0.6667, 0.6667, 0.3627], ["C", 0.8333, 0.0, 0.3627], ["C", 0.6667, 0.1667, 0.3627], ["C", 0.8333, 0.5, 0.3627], ["C", 0.0, 0.8333, 0.3627], ["C", 0.0, 0.3333, 0.3627], ["H", 0.1667, 0.6667, 0.3395], ["H", 0.3333, 0.0, 0.3395], ["H", 0.1667, 0.1667, 0.3395], ["H", 0.3333, 0.5, 0.3395], ["H", 0.5, 0.8333, 0.3395], ["H", 0.5, 0.3333, 0.3395], ["H", 0.6667, 0.6667, 0.3395], ["H", 0.8333, 0.0, 0.3395], ["H", 0.6667, 0.1667, 0.3395], ["H", 0.8333, 0.5, 0.3395], ["H", 0.0, 0.8333, 0.3395], ["H", 0.0, 0.3333, 0.3395], ["Si", 0.9961, 0.5, 0.0029], ["Si", 0.1616, 0.8306, 0.9988], ["Si", 0.0009, 0.9998, 0.0004], ["Si", 0.1661, 0.3374, 1.0], ["Si", 0.3257, 0.6616, 0.0003], ["Si", 0.3333, 0.1739, 0.9992], ["Si", 0.502, 0.5078, 0.9996], ["Si", 0.6693, 0.8356, 0.0005], ["Si", 0.5009, 0.0037, 0.9983], ["Si", 0.6664, 0.3324, 0.9998], ["Si", 0.8358, 0.6663, 0.9998], ["Si", 0.8357, 0.1679, 0.0008], ["C", 0.1644, 0.6678, 0.0146], ["C", 0.3316, 0.002, 0.0113], ["C", 0.1659, 0.1695, 0.0131], ["C", 0.3337, 0.5004, 0.0142], ["C", 0.4975, 0.8333, 0.0118], ["C", 0.5015, 0.3381, 0.0127], ["C", 0.6697, 0.6691, 0.0136], ["C", 0.8346, 0.0012, 0.0138], ["C", 0.6669, 0.1665, 0.0136], ["C", 0.8299, 0.4986, 0.0143], ["C", 0.9995, 0.8338, 0.0139], ["C", 0.9997, 0.3346, 0.0145], ["Si", 0.1665, 0.6673, 0.055], ["Si", 0.3326, 0.0001, 0.0536], ["Si", 0.1667, 0.1674, 0.0544], ["Si", 0.3334, 0.4997, 0.0547], ["Si", 0.4992, 0.8333, 0.0539], ["Si", 0.5003, 0.3345, 0.0542], ["Si", 0.6675, 0.6669, 0.0545], ["Si", 0.8335, 0.9999, 0.0547], ["Si", 0.6666, 0.1665, 0.0545], ["Si", 0.8322, 0.4995, 0.055], ["Si", 0.9998, 0.8332, 0.0546], ["Si", 0.0, 0.3334, 0.0551], ["C", 0.1667, 0.5, 0.0682], ["C", 0.3333, 0.8333, 0.0682], ["C", 0.1667, 1.0, 0.0682], ["C", 0.3333, 0.3333, 0.0682], ["C", 0.5, 0.6667, 0.0682], ["C", 0.5, 0.1667, 0.0682], ["C", 0.6667, 0.5, 0.0682], ["C", 0.8333, 0.8333, 0.0682], ["C", 0.6667, 1.0, 0.0682], ["C", 0.8333, 0.3333, 0.0682], ["C", 0.0, 0.6667, 0.0682], ["C", 0.0, 0.1667, 0.0682], ["Si", 0.1667, 0.5, 0.1094], ["Si", 0.3333, 0.8333, 0.1094], ["Si", 0.1667, 1.0, 0.1094], ["Si", 0.3333, 0.3333, 0.1094], ["Si", 0.5, 0.6667, 0.1094], ["Si", 0.5, 0.1667, 0.1094], ["Si", 0.6667, 0.5, 0.1094], ["Si", 0.8333, 0.8333, 0.1094], ["Si", 0.6667, 1.0, 0.1094], ["Si", 0.8333, 0.3333, 0.1094], ["Si", 0.0, 0.6667, 0.1094], ["Si", 0.0, 0.1667, 0.1094], ["C", 0.1667, 0.6667, 0.1231], ["C", 0.3333, 0.0, 0.1231], ["C", 0.1667, 0.1667, 0.1231], ["C", 0.3333, 0.5, 0.1231], ["C", 0.5, 0.8333, 0.1231], ["C", 0.5, 0.3333, 0.1231], ["C", 0.6667, 0.6667, 0.1231], ["C", 0.8333, 0.0, 0.1231], ["C", 0.6667, 0.1667, 0.1231], ["C", 0.8333, 0.5, 0.1231], ["C", 0.0, 0.8333, 0.1231], ["C", 0.0, 0.3333, 0.1231], ["Si", 0.1667, 0.6667, 0.164], ["Si", 0.3333, 0.0, 0.164], ["Si", 0.1667, 0.1667, 0.164], ["Si", 0.3333, 0.5, 0.164], ["Si", 0.5, 0.8333, 0.164], ["Si", 0.5, 0.3333, 0.164], ["Si", 0.6667, 0.6667, 0.164], ["Si", 0.8333, 0.0, 0.164], ["Si", 0.6667, 0.1667, 0.164], ["Si", 0.8333, 0.5, 0.164], ["Si", 0.0, 0.8333, 0.164], ["Si", 0.0, 0.3333, 0.164], ["C", 1.0, 0.5, 0.1776], ["C", 0.1667, 0.8333, 0.1776], ["C", 0.0, 0.0, 0.1776], ["C", 0.1667, 0.3333, 0.1776], ["C", 0.3333, 0.6667, 0.1776], ["C", 0.3333, 0.1667, 0.1776], ["C", 0.5, 0.5, 0.1776], ["C", 0.6667, 0.8333, 0.1776], ["C", 0.5, 1.0, 0.1776], ["C", 0.6667, 0.3333, 0.1776], ["C", 0.8333, 0.6667, 0.1776], ["C", 0.8333, 0.1667, 0.1776], ["Si", 1.0, 0.5, 0.2187], ["Si", 0.1667, 0.8333, 0.2187], ["Si", 0.0, 0.0, 0.2187], ["Si", 0.1667, 0.3333, 0.2187], ["Si", 0.3333, 0.6667, 0.2187], ["Si", 0.3333, 0.1667, 0.2187], ["Si", 0.5, 0.5, 0.2187], ["Si", 0.6667, 0.8333, 0.2187], ["Si", 0.5, 1.0, 0.2187], ["Si", 0.6667, 0.3333, 0.2187], ["Si", 0.8333, 0.6667, 0.2187], ["Si", 0.8333, 0.1667, 0.2187], ["C", 0.1667, 0.6667, 0.2324], ["C", 0.3333, 0.0, 0.2324], ["C", 0.1667, 0.1667, 0.2324], ["C", 0.3333, 0.5, 0.2324], ["C", 0.5, 0.8333, 0.2324], ["C", 0.5, 0.3333, 0.2324], ["C", 0.6667, 0.6667, 0.2324], ["C", 0.8333, 0.0, 0.2324], ["C", 0.6667, 0.1667, 0.2324], ["C", 0.8333, 0.5, 0.2324], ["C", 0.0, 0.8333, 0.2324], ["C", 0.0, 0.3333, 0.2324], ["H", 0.1667, 0.6667, 0.2556], ["H", 0.3333, 0.0, 0.2556], ["H", 0.1667, 0.1667, 0.2556], ["H", 0.3333, 0.5, 0.2556], ["H", 0.5, 0.8333, 0.2556], ["H", 0.5, 0.3333, 0.2556], ["H", 0.6667, 0.6667, 0.2556], ["H", 0.8333, 0.0, 0.2556], ["H", 0.6667, 0.1667, 0.2556], ["H", 0.8333, 0.5, 0.2556], ["H", 0.0, 0.8333, 0.2556], ["H", 0.0, 0.3333, 0.2556], ["O", 0.8284, 0.1668, 0.6321], ["O", 0.8087, 0.8861, 0.8329], ["O", 0.0057, 0.7804, 0.6822], ["Ge", 0.3187, 0.5783, 0.6636], ["O", 0.4158, 0.6163, 0.8701], ["O", 0.1275, 0.623, 0.922], ["Mg", 0.0925, 0.9172, 0.7136], ["Ge", 0.9959, 0.666, 0.9422], ["O", 0.0625, 0.8375, 0.7523], ["Ge", 0.6915, 0.3035, 0.665], ["Mg", 0.0778, 0.6472, 0.7006], ["O", 0.8474, 0.6559, 0.9645], ["Ge", 0.5967, 0.1753, 0.9403], ["Ge", 0.3664, 0.8234, 0.8081], ["O", 0.2986, 0.6346, 0.9655], ["O", 0.014, 0.425, 0.7814], ["O", 0.3307, 0.3444, 0.8524], ["Ge", 0.0155, 0.9842, 0.9283], ["Mg", 0.6835, 0.2511, 0.8175], ["Ge", 0.2179, 0.1901, 0.7334], ["O", 0.328, 0.1891, 0.6323], ["O", 0.2493, 0.8529, 0.7133], ["O", 0.3114, 0.1646, 0.7611], ["Ge", 0.8793, 0.1813, 0.9287], ["O", 0.9438, 0.5296, 0.7303], ["Ge", 0.4617, 0.7827, 0.8876], ["O", 0.8639, 0.5417, 0.9125], ["O", 0.3011, 0.9122, 0.83], ["O", 0.6699, 0.8604, 0.6319], ["O", 0.1407, 0.811, 0.9635], ["O", 0.0171, 0.2275, 0.6796], ["Ge", 0.3728, 0.9316, 0.7402], ["O", 0.5125, 0.1217, 0.737], ["Ge", 0.466, 0.7005, 0.7461], ["O", 0.9705, 0.8067, 0.9168], ["O", 0.8471, 0.671, 0.6295], ["O", 0.0234, 0.3536, 0.9181], ["O", 0.238, 0.1331, 0.6992], ["O", 0.469, 0.7504, 0.9242], ["O", 0.0586, 0.9429, 0.8048], ["O", 0.4815, 0.1928, 0.9156], ["O", 0.5159, 0.9966, 0.6304], ["O", 0.363, 0.4421, 0.6749], ["O", 0.6675, 0.3251, 0.9641], ["O", 0.1765, 0.3341, 0.734], ["Mg", 0.0193, 0.4936, 0.8875], ["Ge", 0.5413, 0.4807, 0.664], ["Ge", 0.1697, 0.3291, 0.8383], ["O", 0.7151, 0.9543, 0.6859], ["O", 0.6709, 0.6871, 0.9122], ["O", 0.1462, 0.5218, 0.6775], ["Mg", 0.6599, 0.0737, 0.7167], ["O", 0.6815, 0.8373, 0.965], ["Ge", 0.6182, 0.7648, 0.6897], ["O", 0.5353, 0.8468, 0.8133], ["O", 0.5106, 0.0202, 0.9626], ["O", 0.7757, 0.7386, 0.7711], ["O", 0.8561, 0.2229, 0.733], ["O", 0.0083, 0.002, 0.9652], ["O", 0.2748, 0.6086, 0.7481], ["O", 0.56, 0.4277, 0.7556], ["Ge", 0.769, 0.5641, 0.8374], ["Ge", 0.7948, 0.6457, 0.8971], ["O", 0.1409, 0.3317, 0.6325], ["O", 0.3384, 0.1997, 0.9643], ["Ge", 0.5742, 0.691, 0.9425], ["O", 0.8081, 0.4244, 0.8399], ["O", 0.3453, 0.8568, 0.885], ["O", 0.5078, 0.5329, 0.9638], ["O", 0.3311, 0.9039, 0.7772], ["Ge", 0.0008, 0.8134, 0.6459], ["O", 0.5873, 0.3671, 0.6823], ["Mg", 0.2769, 0.0438, 0.7992], ["O", 0.1551, 0.8222, 0.6302], ["Mg", 0.0184, 0.5309, 0.8248], ["O", 0.9976, 0.4835, 0.629], ["O", 0.4806, 0.6213, 0.7782], ["O", 0.2323, 0.64, 0.8064], ["Mg", 0.2037, 0.2091, 0.6602], ["O", 0.9928, 0.5011, 0.9666], ["O", 0.009, 0.9788, 0.633], ["Ge", 0.8872, 0.3909, 0.7533], ["O", 0.081, 0.6571, 0.8597], ["O", 0.8613, 0.7138, 0.8615], ["O", 0.441, 0.7313, 0.6833], ["O", 0.6291, 0.4977, 0.8725], ["O", 0.6664, 0.3322, 0.6293], ["Ge", 0.9968, 0.9641, 0.8399], ["O", 0.7203, 0.1716, 0.9157], ["Ge", 0.4517, 0.4732, 0.8771], ["Ge", 0.3493, 0.2327, 0.9272], ["O", 0.6241, 0.9161, 0.8725], ["O", 0.8963, 0.0384, 0.9141], ["O", 0.8423, 0.1692, 0.9656], ["O", 0.5953, 0.6925, 0.7248], ["O", 0.5158, 0.5058, 0.6284], ["O", 0.1258, 0.9533, 0.8631], ["O", 0.0463, 0.1449, 0.8414], ["O", 0.7254, 0.3148, 0.7728], ["Ge", 0.9532, 0.785, 0.7817], ["O", 0.3352, 0.6538, 0.6299], ["O", 0.1822, 0.1056, 0.9133], ["O", 0.8699, 0.3805, 0.6768], ["O", 0.6321, 0.1248, 0.6767], ["O", 0.157, 0.3501, 0.9643], ["O", 0.6177, 0.5233, 0.8155], ["Ge", 0.0052, 0.3651, 0.6553], ["O", 0.4883, 0.1877, 0.8008], ["O", 0.083, 0.4178, 0.8505], ["O", 0.0142, 0.0627, 0.731], ["O", 0.2232, 0.3704, 0.8001], ["O", 0.7548, 0.1276, 0.8256], ["O", 0.9183, 0.6438, 0.8064], ["Ge", 0.5282, 0.2532, 0.7653], ["Ge", 0.2071, 0.5014, 0.7807], ["Ge", 0.1398, 0.495, 0.9469], ["O", 0.6756, 0.6575, 0.6734], ["Ge", 0.6904, 0.9569, 0.837], ["O", 0.3896, 0.4017, 0.9123], ["Ge", 0.6675, 0.0121, 0.6498], ["Ge", 0.6199, 0.5762, 0.7798], ["O", 0.5146, 0.884, 0.7388], ["Ge", 0.2004, 0.8369, 0.8634], ["Ge", 0.0023, 0.2135, 0.7175]]}, "definitions": "The barrier for holes is the channel's valence edge less the insulator's, and that for electrons is the insulator's conduction edge less the channel's. By our own rule, the glass's valence edge passes over one filled level for every 20 anions, which in oxides usually puts it 0.2 to 0.7 eV under the highest, and with nitrogen can put it further. Its conduction edge passes over up to as many empty levels that are spread over fewer than ten atoms.", "run_times": ["r²SCAN and HSE06 on the channel's crystal (8 atoms): 8 s on 16 vCPUs (Intel Xeon).", "melt, quench and vibrations of the glass with PET-MAD, 6 runs (112 atoms): 919 to 2,977 s each on 4 vCPUs (AMD EPYC, Intel Xeon).", "r²SCAN relaxation of the glass in the DFT code, 6 runs (112 atoms): 230 to 579 s each on 16 vCPUs (AMD EPYC, Intel Xeon).", "levels of the glass in the DFT code, once with HSE06 and twice with dielectric-dependent PBE0, 6 runs (112 atoms): 541 to 1,096 s each on 16 vCPUs (Intel Xeon).", "melt and quench of the insulator on the channel with PET-MAD, 10 runs (292 atoms): 1,244 to 2,317 s each on 16 vCPUs (AMD EPYC).", "r²SCAN relaxation of the stack in the DFT code, 10 runs (388 atoms): 283 to 637 s each on 16 vCPUs (AMD EPYC, Intel Xeon)."]}